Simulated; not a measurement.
{"material": "amorphous Ge₂₄As₁₂Te₆₄", "nominal_atomic_percent": {"As": 12.0, "Ge": 24.0, "Te": 64.0}, "how_its_cells_were_made": "A learned potential (a NEP) cooled 6 melts of about 100 atoms (starting temperature 1200 K) at 0.7 K/ps, under 0.3 GPa, and another, PET-MAD, annealed them. VASP, in r²SCAN+rVV10 without spin, then relaxed each glass's atoms and volume at 0 K. The melts were cooled under a load, which was chosen to bring six trial glasses near their measured densities. So fast a quench leaves more disorder than a real glass has, and the composition may really crystallise or unmix.", "cell": "Number 5 of 6. One cell's values scatter about the glass's.", "atoms_in_the_cell": {"As": 12, "Ge": 24, "Te": 64}, "structure": {"method": "A learned potential's quench, last relaxed in r²SCAN+rVV10 by our DFT code.", "cubic_cell_side_angstrom": 14.871, "positions_angstrom": {"As": [[14.12, 4.32, 11.22], [14.57, 3.09, 0.51], [12.21, 3.16, 14.64], [7.21, 1.63, 6.48], [14.54, 9.61, 3.51], [1.09, 11.26, 6.81], [3.27, 9.08, 8.24], [9.07, 4.18, 1.26], [12.89, 5.13, 13.29], [11.47, 4.75, 1.5], [4.71, 9.3, 13.33], [6.02, 1.19, 8.61]], "Ge": [[3.62, 10.96, 9.82], [14.67, 1.88, 11.24], [11.75, 3.48, 3.69], [2.58, 5.44, 6.32], [2.91, 5.95, 10.35], [9.4, 0.05, 2.57], [6.49, 7.15, 0.52], [8.26, 11.71, 5.56], [14.74, 12.28, 0.51], [6.2, 2.52, 14.8], [14.11, 3.74, 7.29], [12.09, 11.7, 5.79], [5.49, 13.82, 7.66], [7.41, 14.41, 13.24], [8.54, 3.41, 7.6], [9.9, 6.14, 9.33], [8.1, 0.81, 9.94], [13.88, 12.84, 11.43], [11.71, 8.17, 11.63], [3.95, 13.59, 14.29], [4.0, 4.78, 13.23], [10.47, 9.6, 8.34], [14.08, 0.33, 8.02], [0.35, 5.44, 3.88]], "Te": [[8.54, 2.72, 3.43], [1.02, 9.78, 0.57], [4.85, 7.61, 9.71], [6.91, 10.84, 3.49], [1.55, 10.11, 11.19], [9.42, 0.92, 14.02], [12.92, 5.5, 5.18], [8.47, 8.64, 9.67], [14.09, 11.04, 9.56], [12.24, 9.34, 0.26], [0.88, 0.85, 13.39], [4.59, 9.34, 6.0], [12.71, 0.18, 10.42], [2.01, 7.35, 4.63], [2.7, 11.16, 4.7], [6.45, 12.95, 0.34], [4.98, 4.71, 2.77], [7.47, 4.52, 9.72], [5.17, 0.84, 12.87], [4.81, 2.16, 5.52], [10.51, 5.95, 12.5], [1.43, 13.09, 12.49], [8.44, 2.7, 11.78], [12.1, 0.12, 1.88], [3.7, 10.45, 0.65], [9.75, 12.77, 0.75], [0.19, 5.58, 1.26], [2.1, 6.52, 12.79], [12.32, 7.82, 9.0], [1.56, 3.37, 5.0], [12.57, 7.98, 2.65], [7.09, 9.51, 14.47], [10.0, 1.25, 8.22], [12.05, 12.21, 13.2], [3.83, 3.56, 10.89], [10.34, 10.42, 11.8], [3.2, 13.34, 8.88], [1.18, 13.4, 2.63], [5.13, 14.15, 5.12], [9.43, 10.52, 2.34], [4.22, 7.19, 1.76], [13.91, 9.51, 6.14], [13.97, 2.01, 2.91], [10.03, 9.63, 5.73], [7.19, 11.83, 7.96], [6.65, 0.66, 2.12], [6.49, 5.7, 13.21], [8.45, 6.59, 2.22], [12.29, 4.04, 9.44], [1.09, 6.03, 8.45], [14.7, 13.47, 6.08], [1.17, 1.83, 8.94], [9.76, 5.45, 6.6], [13.29, 11.87, 2.91], [13.88, 8.52, 13.03], [6.63, 6.0, 4.68], [11.4, 12.06, 8.53], [3.52, 3.2, 0.36], [12.71, 1.59, 6.17], [5.05, 4.93, 6.91], [3.4, 0.07, 1.73], [9.71, 13.83, 5.08], [8.19, 13.31, 11.01], [5.43, 11.25, 11.7]]}}, "density": {"method": "The volume that VASP's r²SCAN+rVV10 gave after the learned potential's quench.", "known_error": "It was about 4% under the measured density in 32 chalcogenide glasses and films.", "g_per_cm3": 5.46}, "thermal_conductivity": {"method": "Calculated by the harmonic theory of Allen and Feldman, in r²SCAN+rVV10 without spin, by our plane-wave PAW DFT code. That relaxed the cell's atoms again at its volume, to 0.003 eV/Å, and found its force constants by perturbation theory, at 300 eV and Γ. They were interpolated to 4×4×4 wavevectors. The long-ranged forces of the Born charges are left out in this cell, where the filled and empty levels at that k-point, which may be a defect's, lie within 0.5 eV, and the levels there are smeared by 0.05 eV. A mode's diffusivity sums its couplings to the others by the heat flux, and we gave that sum's delta function a Gaussian's standard deviation of 0.29 meV, which is four spacings of the lower half of the modes. The modes have Bose–Einstein statistics, and the structure is frozen at every temperature. Anharmonicity, the long free paths of sound waves, any electrons' heat and a film's interfaces are left out.", "known_error": "It usually reads low, and it failed its check on changes. For about 35 chalcogenide glasses and films at room temperature, it gave a median of about 0.75 of the measured value, and 0.6 to 1.15 for eight in ten. Most bulk selenides read about 0.7, as did Ge₂Sb₂Te₅, the best-measured film, while one laboratory's films and two Te-rich glasses mostly read high. It followed the changes among bulk Ge–Ga–Se glasses, but among like tellurides it did worse than assuming none. Other temperatures are unchecked, and many such glasses soften or crystallise below 600 K.", "at_300_k_w_per_m_k": 0.14, "along_x_y_and_z_at_300_k_w_per_m_k": [0.128, 0.143, 0.15], "by_temperature_w_per_m_k": {"100 K": 0.132, "150 K": 0.137, "200 K": 0.139, "250 K": 0.14, "300 K": 0.14, "400 K": 0.141, "500 K": 0.141, "600 K": 0.141}}, "run_times": ["r²SCAN+rVV10 relaxation, perturbation theory and Allen–Feldman sums in our DFT code (100 atoms): 4,670 s on 16 vCPUs (Intel Xeon)."]}